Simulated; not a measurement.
{"formula": "Zr2Ni9Zn", "space_group": "P4/mmm", "property": "plasma frequency and Fermi velocity", "method": {"name": "r²SCAN", "program": "The DFT code and BoltzTraP2 26.3.1", "known_error": "In our tests on 28 metals, its plasma frequencies missed the measured ones by 13% in the median and were mostly too high, most of all in the magnets Fe and FeSn, at 1.7 and 2.6 times the measured."}, "notes": ["BoltzTraP2 interpolated the bands from 355 irreducible k-points. The sums over the Fermi surface are at 300 K, without spin–orbit coupling. The plasma frequency is Drude's, unscreened. All electrons are taken to have one mean free path λ, which isn't calculated. Correlations that make electrons heavier are left out.", "These are the figures of the magnetic order that is given, and can change much with that order.", "The remaining notes are on the crystal's structure and ground state.", "r²SCAN can give a metal moments that are too large, or that the real one lacks, and can choose the wrong order."], "caution": "The crystal's structure or ground state is in some doubt; see the notes after the results.", "structure": {"cell": {"a": 3.683, "c": 10.807}, "sites": [["Zr", "2g", 0, 0, 0.3248], ["Ni", "1c", 0.5, 0.5, 0], ["Ni", "2e", 0, 0.5, 0.5], ["Ni", "2h", 0.5, 0.5, 0.328], ["Ni", "4i", 0, 0.5, 0.1535], ["Zn", "1a", 0, 0, 0]], "relaxed_in": "r²SCAN", "starting_structure": "a calculated one from the Alexandria database"}, "values": {"plasma_frequency_eV": 2.71, "rms_fermi_velocity_1e5_m_per_s": 2.92, "resistivity_times_mean_free_path_1e-16_ohm_m2": 23.4, "lowest_plasma_frequency_eV": 2.31, "highest_plasma_frequency_eV": 2.89, "resistivity_times_mean_free_path_along_best_axis_1e-16_ohm_m2": 19.9, "resistivity_times_mean_free_path_along_worst_axis_1e-16_ohm_m2": 35.9, "spin_polarisation_of_current_percent": -3}, "ground_state": {"method": "r²SCAN", "program": "dft", "energy_above_hull_meV_per_atom": 37, "magnetic_order": "ferromagnetic", "kind_of_order_is_decided_in_this_method": false}, "notes_on_the_results": {"notes": ["The plasma frequency is 2.89 eV in the ab plane and 2.31 along c, with a root mean square of 2.71.", "The resistivity times λ is 19.9 × 10⁻¹⁶ Ω m² in the ab plane and 35.9 along c, with a harmonic mean of 23.4.", "The mean plasma frequency is 1.89 eV for the majority spin and 1.95 eV for the minority spin, which add in squares. In these sums the two spins have 0.08 and 0.32 states per eV and atom, with root-mean-square velocities of 4.51 and 2.35 × 10⁵ m/s. With one relaxation time, the current's spin polarisation is 3%, in favour of the minority spin.", "The remaining notes are on the crystal's structure and ground state.", "The magnetic order is undecided, since the lowest states are too close to rank with confidence."]}, "run_times": {"this_property": ["r²SCAN single point with band energies, 5 runs (12 atoms, 784 k-points, spin-polarised): from 19 s (bands at 60 k-points) to 98 s (bands at 320 k-points) on 16 vCPUs, summing to 4.5 min.", "BoltzTraP2, band interpolation and Boltzmann transport, 3 runs (12 atoms): from 8 s (19 bands, 60 irreducible k-points) to 14 s (20 bands, 355 irreducible k-points) on 4 vCPUs (Intel Xeon), summing to 30 s.", "Together these used 75 vCPU-minutes."]}}